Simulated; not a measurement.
{"material": "amorphous Ge₃₁Sb₂₃As₈Te₃₈", "nominal_atomic_percent": {"As": 8.0, "Ge": 31.0, "Sb": 23.0, "Te": 38.0}, "how_its_cells_were_made": "A learned potential (a NEP) cooled 6 melts of about 100 atoms (starting temperature 1200 K) at 0.7 K/ps, under 0.3 GPa, and another, PET-MAD, annealed them. VASP, in r²SCAN+rVV10 without spin, then relaxed each glass's atoms and volume at 0 K. The melts were cooled under a load, which was chosen to bring six trial glasses near their measured densities. So fast a quench leaves more disorder than a real glass has, and the composition may really crystallise or unmix.", "cell": "Number 3 of 6. One cell's values scatter about the glass's.", "atoms_in_the_cell": {"As": 8, "Ge": 30, "Sb": 22, "Te": 37}, "structure": {"method": "A learned potential's quench, last relaxed in r²SCAN+rVV10 by our DFT code.", "cubic_cell_side_angstrom": 14.409, "positions_angstrom": {"As": [[3.09, 1.36, 1.33], [8.38, 7.55, 5.1], [12.56, 11.23, 0.2], [7.17, 8.06, 13.84], [8.72, 2.98, 10.2], [5.12, 10.54, 6.3], [6.49, 6.85, 1.5], [8.68, 11.58, 4.72]], "Ge": [[10.01, 5.7, 4.79], [2.19, 5.68, 14.26], [13.82, 7.37, 12.09], [8.13, 10.27, 11.24], [3.31, 7.97, 13.71], [0.82, 2.05, 1.89], [7.77, 4.77, 1.12], [9.94, 9.45, 5.22], [7.56, 14.01, 9.97], [9.98, 0.33, 2.86], [12.01, 11.5, 2.62], [10.55, 9.83, 14.26], [7.02, 11.15, 7.81], [5.34, 14.17, 6.77], [12.64, 11.2, 6.14], [9.37, 4.12, 2.9], [1.73, 0.87, 5.28], [3.47, 13.26, 1.4], [9.68, 12.34, 2.57], [11.52, 1.03, 1.05], [13.57, 3.69, 9.98], [2.98, 12.49, 11.61], [9.25, 12.47, 7.24], [0.28, 1.05, 7.43], [4.67, 7.88, 3.0], [3.55, 3.55, 8.78], [13.76, 0.15, 1.73], [6.8, 3.7, 6.84], [1.53, 6.78, 9.1], [10.15, 3.28, 12.27]], "Sb": [[13.55, 13.3, 4.03], [3.55, 8.56, 9.16], [10.57, 14.14, 13.26], [8.09, 8.59, 2.67], [0.17, 9.59, 7.12], [2.7, 1.74, 13.15], [7.6, 5.31, 10.74], [6.1, 11.18, 3.88], [4.22, 7.92, 6.38], [0.19, 9.55, 0.8], [1.64, 8.33, 5.03], [4.32, 3.59, 3.27], [1.93, 10.89, 8.93], [8.46, 1.45, 13.8], [12.28, 9.19, 3.95], [3.05, 12.29, 6.62], [5.88, 2.85, 0.96], [6.79, 1.63, 11.49], [9.71, 6.6, 9.14], [9.07, 6.11, 13.6], [11.28, 0.67, 8.85], [0.89, 12.72, 0.52]], "Te": [[12.68, 2.82, 7.42], [7.84, 0.6, 7.51], [2.01, 5.13, 7.13], [3.56, 14.31, 9.63], [9.67, 12.44, 10.26], [1.38, 5.48, 11.37], [5.76, 5.53, 8.53], [0.2, 3.2, 14.01], [10.53, 7.63, 1.48], [5.47, 13.92, 4.08], [13.4, 13.23, 8.33], [11.71, 5.35, 10.89], [9.51, 4.5, 7.12], [2.8, 5.91, 2.56], [4.55, 4.22, 13.29], [10.77, 9.95, 7.68], [12.49, 6.14, 4.75], [13.48, 7.65, 8.76], [12.2, 1.56, 11.49], [2.02, 11.0, 4.24], [1.41, 1.8, 9.7], [10.52, 8.95, 11.8], [4.72, 13.68, 13.42], [0.7, 13.74, 12.35], [0.57, 3.09, 4.27], [4.02, 2.11, 6.42], [5.31, 7.93, 11.96], [13.8, 6.79, 0.38], [7.46, 8.84, 8.95], [8.49, 11.48, 0.38], [1.36, 9.49, 12.58], [11.59, 3.62, 1.53], [5.77, 12.06, 9.96], [8.11, 1.96, 3.7], [4.07, 9.68, 1.14], [11.33, 0.26, 5.07], [6.27, 5.16, 4.62]]}}, "density": {"method": "The volume that VASP's r²SCAN+rVV10 gave after the learned potential's quench.", "known_error": "It was about 4% under the measured density in 32 chalcogenide glasses and films.", "g_per_cm3": 5.65}, "thermal_conductivity": {"method": "Calculated by the harmonic theory of Allen and Feldman, in r²SCAN+rVV10 without spin, by our plane-wave PAW DFT code. That relaxed the cell's atoms again at its volume, to 0.003 eV/Å, and found its force constants by perturbation theory, at 300 eV and Γ. They were interpolated to 4×4×4 wavevectors. The long-ranged forces of the Born charges are left out in this cell, where the filled and empty levels at that k-point, which may be a defect's, lie within 0.5 eV, and the levels there are smeared by 0.05 eV. A mode's diffusivity sums its couplings to the others by the heat flux, and we gave that sum's delta function a Gaussian's standard deviation of 0.33 meV, which is four spacings of the lower half of the modes. The modes have Bose–Einstein statistics, and the structure is frozen at every temperature. Anharmonicity, the long free paths of sound waves, any electrons' heat and a film's interfaces are left out.", "known_error": "It usually reads low, and it failed its check on changes. For about 35 chalcogenide glasses and films at room temperature, it gave a median of about 0.75 of the measured value, and 0.6 to 1.15 for eight in ten. Most bulk selenides read about 0.7, as did Ge₂Sb₂Te₅, the best-measured film, while one laboratory's films and two Te-rich glasses mostly read high. It followed the changes among bulk Ge–Ga–Se glasses, but among like tellurides it did worse than assuming none. Other temperatures are unchecked, and many such glasses soften or crystallise below 600 K.", "at_300_k_w_per_m_k": 0.157, "along_x_y_and_z_at_300_k_w_per_m_k": [0.161, 0.164, 0.144], "by_temperature_w_per_m_k": {"100 K": 0.147, "150 K": 0.153, "200 K": 0.155, "250 K": 0.156, "300 K": 0.157, "400 K": 0.157, "500 K": 0.158, "600 K": 0.158}}, "run_times": ["r²SCAN+rVV10 relaxation, perturbation theory and Allen–Feldman sums in our DFT code (97 atoms): 1,053 s on 16 vCPUs (AMD EPYC)."]}